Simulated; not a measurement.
{"formula": "AgGaSiO4", "space_group": "I-4", "property": "elastic stiffness", "method": {"name": "r²SCAN, from the stresses under strains of about 1% with the atoms relaxed, at 0 K", "program": "dft", "known_error": "In our tests of r²SCAN on semiconductors and insulators without moments, the bulk modulus was typically 6% from the measured one (167 crystals), and the shear modulus 4%, mostly too high (57)."}, "notes": ["The constants are the independent ones, in Voigt's notation, with x along a and y in the plane of a and b.", "The first three moduli are a polycrystal's, as Hill's means of Reuss's and Voigt's bounds, and they give the sound speeds and the Debye temperature. The hydrostatic bulk modulus is a single crystal's, in the limit of zero pressure. The minimum conductivity is Cahill's estimate of what vibrations alone would carry in the same solid fully disordered, at high temperature, and isn't the crystal's.", "An elastically stable crystal can still have unstable vibrations.", "The remaining notes are on the crystal's structure and ground state.", "r²SCAN puts Cu's and Ag's filled d levels too high, so such a compound's gap is typically 0.8 to 1.5 eV too narrow, and can close."], "structure": {"cell": {"a": 5.064, "c": 7.623}, "sites": [["Ag", "2a", 0, 0, 0], ["Ga", "2b", 0, 0, 0.5], ["Si", "2c", 0, 0.5, 0.25], ["O", "8g", 0.1366, 0.2705, 0.369]], "relaxed_in": "r²SCAN", "starting_structure": "a calculated one from the Alexandria database"}, "values": {"bulk_modulus_GPa": 87.0, "shear_modulus_GPa": 28.4, "young_modulus_GPa": 76.9, "poisson_ratio": 0.35, "elastically_stable": true, "elastic_constants_GPa": {"C11": 128, "C12": 59.6, "C13": 74.6, "C33": 108, "C44": 31.5, "C66": 31.2, "C16": 0.3}, "density_g_per_cm3": 4.58, "hydrostatic_bulk_modulus_GPa": 87.0, "bulk_modulus_bounds_GPa": [87.0, 87.0], "shear_modulus_bounds_GPa": [27.6, 29.3], "universal_anisotropy_index": 0.3, "bulk_over_shear_modulus": 3.06, "young_moduli_along_x_y_z_GPa": [76.2, 76.2, 49.2], "linear_compressibilities_along_x_y_z_per_TPa": [3.65, 3.65, 4.2], "longitudinal_sound_speed_km_per_s": 5.22, "transverse_sound_speed_km_per_s": 2.49, "mean_sound_speed_km_per_s": 2.8, "debye_temperature_K": 346, "minimum_lattice_thermal_conductivity_W_per_m_K": 0.98}, "ground_state": {"method": "r²SCAN", "program": "dft", "energy_above_hull_meV_per_atom": 48, "magnetic_order": "none"}, "run_times": {"this_property": ["r²SCAN relaxation in a fixed cell for the elastic constants, 3 runs (7 atoms, 6×6×6 k-mesh): from 13 s to 22 s (both of those: 5 steps) on 16 vCPUs (AMD EPYC), summing to 51 s.", "r²SCAN relaxation in a fixed cell for the elastic constants, 2 runs (7 atoms, 6×6×6 k-mesh): 10 s (1 step) and 30 s (5 steps) on 4 vCPUs (AMD EPYC).", "Together these used 16 vCPU-minutes."]}}